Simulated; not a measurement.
{"formula": "Ti2ReOs", "space_group": "Fm-3m", "property": "relaxed structure and formation energy", "method": {"name": "r²SCAN", "program": "our DFT code", "known_error": "On alloys and other crystals with few anions or none in our tests, it missed measured formation enthalpies by 0.05 eV per atom and volumes by 1.5% on average. Its competing phases and elements may have used any of our builds. Put on one zero, their energies agreed within 0.13 meV per atom in nine of ten, but about one magnetic run in fifty ended in another state."}, "notes": ["A learned potential took the relaxation's first steps, and DFT finished it. No distortion of lower symmetry was looked for, except any that an order of spins or orbitals brings, so the crystal may be unstable against one.", "The values with spin–orbit coupling rest on a further run, with no atom moved. All the others leave it out. In our tests on six compounds, our DFT code and VASP differed by 0.01 eV per atom on average in the coupling's effect on the formation energy.", "The hull is built from a list of measured and predicted phases of these elements, in the same method. Most of those were relaxed by a learned potential and then loosely by DFT, which in a few left the potential's cell as it was.", "In our tests the cohesive energies of 22 transition metals missed by 0.4 eV per atom on average, and a compound carries its elements' errors in proportion.", "The states at the Fermi level are averaged over about 0.1 eV.", "The formation energy is relative to ω-Ti (lower in r²SCAN than its usual form), hcp Re and hcp Os.", "The relaxed crystal is itself among the listed phases, one from the Materials Project."], "caution": "Some of these results are doubtful; see the notes after them.", "structure": {"cell": {"a": 6.182}, "sites": [["Ti", "8c", 0.25, 0.25, 0.25], ["Re", "4a", 0, 0, 0], ["Os", "4b", 0.5, 0.5, 0.5]], "relaxed_in": "r²SCAN", "before_relaxation": {"source": "a calculated one from the Materials Project", "space_group": "Fm-3m", "cell": {"a": 6.193}, "sites": [["Ti", "8c", 0.25, 0.25, 0.25], ["Re", "4a", 0, 0, 0], ["Os", "4b", 0.5, 0.5, 0.5]]}}, "values": {"formation_energy_eV_per_atom": -0.622, "energy_above_hull_meV_per_atom": 22, "cohesive_energy_eV_per_atom": 6.88, "band_gap_eV": 0.0, "states_at_fermi_level_per_eV_per_atom": 0.68, "unenhanced_sommerfeld_coefficient_mJ_per_K2_per_mol_of_atoms": 1.59, "density_g_per_cm3": 13.27, "volume_Å3_per_atom": 14.77, "magnetic_order": "none", "formation_energy_with_spin_orbit_eV_per_atom": -0.611, "band_gap_with_spin_orbit_eV": 0.0, "states_at_fermi_level_with_spin_orbit_per_eV_per_atom": 0.65, "dimensions_of_bonding": 3, "is_polar": false, "nearest_neighbours_Å": {"Ti–Os": 2.68, "Ti–Re": 2.68}, "neighbours": {"Ti": "4 Os at 2.68 Å, 4 Re at 2.68 Å and 6 Ti at 3.09 Å", "Re": "8 Ti at 2.68 Å and 6 Os at 3.09 Å", "Os": "8 Ti at 2.68 Å and 6 Re at 3.09 Å"}, "lowest_mixture_of_other_formulas": [{"formula": "Ti6ReOs5", "space_group": "Immm", "share_of_atoms": 0.6, "formation_energy_eV_per_atom": -0.756, "structure_is_from": "Alexandria"}, {"formula": "TiRe", "space_group": "Imma", "share_of_atoms": 0.4, "formation_energy_eV_per_atom": -0.476, "structure_is_by_analogy": true}], "energy_above_that_mixture_meV_per_atom": 22}, "notes_on_the_results": {"notes": ["The TiRe in the mixture lies 49 meV per atom below a measured form, which is in space group Pm-3m (COD 1523516).", "Another structure of this formula, one from OQMD in space group P4/mmm, lies 4 meV per atom below the crystal, which counts as a tie, and has nearly the same volume.", "No lower state came from starting with parallel or opposed spins."]}, "run_times": {"relaxation_and_ground_state": ["The learned potential PET-MAD, first guess at the structure, which DFT may not use (4 atoms): 7 s on 4 vCPUs (AMD EPYC).", "Our DFT code, r²SCAN single point, 7 runs: from 3 s (4 atoms, 6×6×6 k-mesh, spin-polarised) to 13 s (8 atoms, 256 k-points, spin-polarised, light settings) on 4 vCPUs, summing to 39 s.", "Our DFT code, r²SCAN relaxation (4 atoms, 9×9×9 k-mesh, 5 steps): 11 s on 4 vCPUs (Intel Xeon Platinum 8259CL).", "Our DFT code, r²SCAN relaxation (4 atoms, 15×15×15 k-mesh, 4 steps): 5 s on 16 vCPUs (AMD EPYC).", "Our DFT code, r²SCAN single point with band energies (4 atoms, 9×9×9 k-mesh, bands at 132 k-points): 3 s on 4 vCPUs (AMD EPYC 9R45).", "Our DFT code, r²SCAN single point with density of states (4 atoms, 13×13×13 k-mesh): 9 s on 4 vCPUs (Intel Xeon Platinum 8488C).", "Our DFT code, r²SCAN+SOC single point with density of states (4 atoms, 13×13×13 k-mesh): 8 s on 4 vCPUs (AMD EPYC 9R45).", "Together these used 6.5 vCPU-minutes."]}}